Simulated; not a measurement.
{"formula": "Sc2MnZn3", "space_group": "P6_3/mmc", "property": "magnetic ground state among collinear orders", "method": {"name": "r²SCAN", "program": "dft", "known_error": "On metals of V to Ni other than oxides and halides in our tests, it told rightly whether a magnet has a net moment or is an antiferromagnet in 82 of 96, made strong magnets' net moments 14% too large on average, and gave moments to 13 of 22 that have no magnetic order. Its competing phases and elements may have used any of our builds. Put on one zero, their energies agreed within 0.13 meV per atom in nine of ten, but about one magnetic run in fifty ended in another state."}, "notes": ["The moments are spins alone, and a site's is that within a sphere whose radius is about 0.4 of its atom's shortest bond.", "Moments that are too large can reverse the polarisation's sign, as they do in iron.", "In our tests r²SCAN made most magnetic metals' net moments too large, a few by over half. A weak moment can be several times too large, and even a large one may not be real."], "caution": "Some of these results are doubtful; see the notes after them.", "values": {"magnetic_order": "ferromagnetic", "kind_of_order_is_decided_in_this_method": true, "net_moment_μB_per_formula_unit": 2.88, "magnetisation_T": 0.33, "site_moments_μB": {"Sc": -0.27, "Mn": 3.69}, "spin_polarisation_at_fermi_level_percent": -20, "list_of_orders": [{"order": "parallel spins", "energy_meV_per_magnetic_atom": 0}, {"order": "spins opposed in none of the Mn–Mn pairs at 4.25 Å and 1/3 at 5.24 Å", "energy_meV_per_magnetic_atom": 18.9}, {"order": "spins opposed in none of the Mn–Mn pairs at 4.25 Å and 2/3 at 5.24 Å", "energy_meV_per_magnetic_atom": 40}, {"order": "spins opposed in half of the Mn–Mn pairs at 4.25 Å and none at 5.24 Å", "energy_meV_per_magnetic_atom": 51}, {"order": "spins opposed in all of the Mn–Mn pairs at 4.25 Å and none at 5.24 Å", "energy_meV_per_magnetic_atom": 94}]}, "structure": {"cell": {"a": 5.237, "c": 8.502}, "sites": [["Sc", "4f", "1/3", "2/3", 0.0617], ["Mn", "2a", 0, 0, 0], ["Zn", "6h", 0.8307, 0.6614, 0.25]], "relaxed_in": "r²SCAN", "starting_structure": "a calculated one from the Alexandria database"}, "ground_state": {"method": "r²SCAN", "program": "dft", "energy_above_hull_meV_per_atom": 6}, "notes_on_the_results": {"notes": ["By their coarse meshes of k-points, the list's energies can be several meV off.", "The polarisation is averaged over about 0.1 eV, and is negative since it favours the minority spin.", "The opposed moments on Sc are too small to count in the order's name, and over 0.5 μB they would make it ferrimagnetic.", "This is the lowest state found from seven collinear starts. The list's distances and energies, per Mn, are from rougher runs with fewer k-points, on the structure relaxed from parallel spins. With the two compared states relaxed and with the full k-points, the best other state of short period (spins opposed in none of the pairs at 4.25 Å and 2/3 at 5.24 Å) lies 31 meV per Mn higher. An order that turns over less often, as with two layers up and two down, or unevenly, as with one spin in four, lies closer to parallel spins, at +11.2 meV per Mn with the full k-points, but isn't counted as the best other state. The list leaves out further states, from +104 up."]}}